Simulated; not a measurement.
{"formula": "CaBi2", "space_group": "Cmcm", "property": "sound speeds, the Debye temperature, and rough estimates of the thermal conductivity", "method": {"name": "Christoffel's equation for sound, starting from the crystal as relaxed in r²SCAN+rVV10", "program": "dft", "run_in": "r²SCAN+rVV10", "by_quantity": ["Debye temperature, longitudinal speed of sound, transverse speed of sound: r²SCAN+rVV10, from the elastic constants"], "in_general": "The elastic constants, from strained cells in the ground state's own method, give the speeds and the Debye temperature. Cahill's model gives the conductivity of a glass, and Slack's formula a rough one for the crystal, with no scattering calculated and the anharmonicity guessed from Poisson's ratio. In our test on 51 measured crystals, with r²SCAN's elastic constants, Slack's was typically off by a factor of 2.6, either way. The ground state's own program gives the stresses. Our own scripts fit the elastic constants to them, and apply the published formulas."}, "caution": "Some of these results are doubtful; see the notes after them.", "structure": {"cell": {"a": 4.734, "b": 17.195, "c": 4.503}, "sites": [["Ca", "4c", 0, 0.1003, 0.25], ["Bi", "4c", 0, 0.4359, 0.25], ["Bi", "4c", 0, 0.7418, 0.25]], "relaxed_in": "r²SCAN+rVV10", "starting_structure": "a measured one from the Crystallography Open Database"}, "values": {"longitudinal_sound_speed_of_a_polycrystal_in_km/s": 2.88, "shear_sound_speed_of_a_polycrystal_in_km/s": 1.54, "Debye_mean_of_the_sound_speeds_in_km/s": 1.7, "highest_sound_speed_in_any_direction_in_km/s": 3.29, "lowest_sound_speed_in_any_direction_in_km/s": 1.26, "acoustic_impedance_of_a_polycrystal_in_MRayl": 23.9, "Debye_temperature_from_the_elastic_constants_in_K": 162, "least_lattice_thermal_conductivity_at_300_K_by_Cahill's_model_in_W/(m_K)": 0.33, "lattice_thermal_conductivity_at_300_K_by_Slack's_formula_in_W/(m_K)": null}, "notes_on_the_results": {"notes": ["Sound, from the elastic constants by the DFT code's r²SCAN+rVV10: in a polycrystal 2.88 km/s lengthwise and 1.54 in shear, from a bulk modulus of 42.5 GPa, a shear modulus of 19.7 GPa and a density of 8.30 g/cm³. Its acoustic impedance is 23.9 MRayl.", "The three waves' speeds in km/s are 3.06, 1.91 and 1.26 along a; 2.69, 1.66 and 1.26 along b; 2.88, 1.91 and 1.66 along c. Over all directions they range from 1.26 to 3.29.", "Debye temperature: 162 K, from a mean speed of 1.70 km/s, which is over the single crystal's directions and weights the slowest waves most.", "Cahill's model gives 0.33 W/(m K) at 300 K for the conductivity that its lattice would have as a glass, which is roughly the least that it could have.", "In r²SCAN+rVV10 it is a metal, whose electrons carry and scatter heat, so Slack's estimate is left out.", "A strain moves atoms by up to 0.09 Å, so a constant may depend on the strain's size."]}, "run_times": {"this_calculation": ["r²SCAN+rVV10 relaxation in a fixed cell for the elastic constants, 6 runs (6 atoms, 2,940 k-points): from 45 s (3 steps) to 4.2 min (5 steps) on 16 vCPUs, summing to 14 min.", "r²SCAN+rVV10 relaxation in a fixed cell for the elastic constants (6 atoms, 2,940 k-points, 4 steps): 51 s on one H100 GPU.", "r²SCAN+rVV10 single point for the elastic constants (6 atoms, 2,940 k-points): 23 s on 16 vCPUs (AMD EPYC).", "Together these used 4.0 vCPU-hours and 51 s of an H100."]}}